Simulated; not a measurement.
{"formula": "MnCr3Se8", "space_group": "R-3m", "property": "one free layer's structure and bands, and the energy to peel it off the crystal", "method": {"name": "r²SCAN+rVV10", "program": "dft", "known_error": "Layers with moments or a Hubbard U are all but untested against measurement, and in our tests of r²SCAN+rVV10 on others its exfoliation energies lay within the wide scatter of measurements for three crystals and 35% under the one measurement for a fourth, and of gapless layers only graphene has been compared, whose work function it put 0.3 eV too low."}, "notes": ["Energies are for each Å² that the layer has in the crystal.", "The layer's values leave out spin–orbit coupling.", "The free layer keeps the order of spins that it has within the crystal, and no other was tried.", "r²SCAN can give a metal moments that the real one lacks, so the layer's may be false, and so may the bands that it has with them.", "The shortest contact between the crystal's layers is Se–Se.", "The layer was relaxed with about 14 Å of vacuum between its images, keeping its symmetry, and wasn't tested for distortions or unstable vibrations. Its cell is converged to about 0.3% by its stress, with any steps made between relaxations in fixed cells.", "The space group and the ground state are the bulk crystal's, as are the sizes of the errors in the later notes, though their warnings about the method hold for the layer too.", "The remaining notes are on the crystal's structure and ground state.", "Without a U, r²SCAN+rVV10 can turn an insulating sulfide or selenide with moments into a metal, as r²SCAN did GaV₄S₈ in our tests, though most such metals had no gap in HSE06 either.", "r²SCAN+rVV10 can give a metal moments that are too large, or that the real one lacks, and can choose the wrong order."], "caution": "Some of these results are doubtful; see the notes after them.", "structure": {"free_layer": {"layer_group_in_its_standard_setting": "p-3m1", "cell": {"a": 6.887, "b": 6.887, "gamma": 120.0}, "columns": ["element", "x", "y", "height_Å", "moment_within_its_sphere_μB"], "atoms": [["Mn", 0.0, 0.0, 0.0, 3.19], ["Cr", 0.0, 0.5, 0.0, 2.64], ["Cr", 0.5, 0.0, 0.0, 2.64], ["Cr", 0.5, 0.5, 0.0, 2.64], ["Se", 0.3333, 0.6667, -1.497, -0.21], ["Se", 0.3302, 0.1651, -1.487, -0.19], ["Se", 0.8349, 0.1651, -1.487, -0.19], ["Se", 0.8349, 0.6698, -1.487, -0.19], ["Se", 0.1651, 0.3302, 1.487, -0.19], ["Se", 0.1651, 0.8349, 1.487, -0.19], ["Se", 0.6698, 0.8349, 1.487, -0.19], ["Se", 0.6667, 0.3333, 1.497, -0.21]], "relaxed_in": "r²SCAN+rVV10"}, "bulk_crystal": {"cell": {"a": 6.996, "c": 17.805}, "sites": [["Mn", "3a", 0, 0, 0], ["Cr", "9e", 0.5, 0, 0], ["Se", "6c", 0, 0, 0.2517], ["Se", "18h", 0.1655, 0.8345, 0.0812]], "relaxed_in": "r²SCAN+rVV10", "starting_structure": "a calculated one from the Alexandria database"}}, "values": {"exfoliation_energy_meV_per_Å2": 23.3, "exfoliation_energy_meV_per_atom": 82, "exfoliation_energy_from_a_better_stacking_meV_per_Å2": 27.6, "layer_band_gap_eV": 0.0, "layer_states_at_fermi_level_per_eV_per_atom": 0.49, "layer_work_function_eV": 5.97, "layer_magnetic_order": "ferromagnetic", "layer_net_moment_μB_per_formula_unit": 9.81, "layer_thickness_between_outermost_nuclei_Å": 2.99, "layer_strain_when_freed_percent": -1.6, "layer_spacing_in_the_crystal_Å": 5.93, "shortest_contact_between_layers_Å": 3.64}, "ground_state": {"method": "r²SCAN+rVV10", "program": "dft", "energy_above_hull_meV_per_atom": 35, "magnetic_order": "ferromagnetic"}, "notes_on_the_results": {"notes": ["By an estimate from runs of rigid layers, the crystal would gain 4.3 meV/Å² by sliding its layers to another stacking."]}, "run_times": {"this_property": ["r²SCAN+rVV10 single point, 10 runs (12 atoms, spin-polarised): from 13 s (64 k-points, cell with vacuum) to 73 s (704 k-points) on 16 vCPUs (AMD EPYC), summing to 6.9 min.", "r²SCAN+rVV10 relaxation in a fixed cell, 3 runs (12 atoms, 64 k-points, spin-polarised, cell with vacuum): from 14 s (4 steps) to 17 s (5 steps) on 16 vCPUs (AMD EPYC), summing to 48 s.", "r²SCAN+rVV10 single point with band energies (12 atoms, 64 k-points, bands at 57 k-points, spin-polarised, cell with vacuum): 90 s on 16 vCPUs (AMD EPYC).", "Together these used 2.4 vCPU-hours."]}}